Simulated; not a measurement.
{"material": "amorphous Si₃₇Sb₂₀Te₄₃", "nominal_atomic_percent": {"Sb": 20.0, "Si": 37.0, "Te": 43.0}, "how_its_cells_were_made": "A learned potential (a NEP) cooled 6 melts of about 100 atoms (starting temperature 1200 K) at 0.7 K/ps, under 0.3 GPa, and another, PET-MAD, annealed them. VASP, in r²SCAN+rVV10 without spin, then relaxed each glass's atoms and volume at 0 K. The melts were cooled under a load, which was chosen to bring six trial glasses near their measured densities. So fast a quench leaves more disorder than a real glass has, and the composition may really crystallise or unmix.", "cell": "Number 5 of 6. One cell's values scatter about the glass's.", "atoms_in_the_cell": {"Sb": 20, "Si": 37, "Te": 43}, "structure": {"method": "A learned potential's quench, last relaxed in r²SCAN+rVV10 by our DFT code.", "cubic_cell_side_angstrom": 14.757, "positions_angstrom": {"Sb": [[6.89, 11.02, 6.0], [8.93, 14.72, 8.02], [1.04, 4.35, 4.99], [7.46, 3.94, 14.72], [9.2, 2.93, 12.58], [12.63, 10.54, 3.97], [12.38, 0.73, 0.43], [3.11, 8.34, 4.39], [0.16, 0.28, 5.54], [13.91, 7.99, 11.82], [9.98, 5.43, 11.37], [0.23, 0.97, 11.43], [4.23, 2.2, 2.57], [12.91, 5.84, 2.17], [13.18, 10.76, 12.6], [6.91, 10.99, 2.71], [7.25, 11.79, 14.73], [4.3, 12.16, 5.22], [12.63, 6.56, 14.03], [8.95, 6.03, 1.19]], "Si": [[14.49, 9.07, 6.45], [11.75, 2.46, 13.28], [4.36, 11.49, 2.66], [6.04, 0.22, 2.2], [10.69, 9.91, 0.82], [3.09, 10.14, 6.31], [5.38, 0.67, 13.42], [8.92, 4.62, 7.16], [3.18, 8.75, 10.16], [5.66, 7.58, 7.55], [2.23, 5.81, 12.73], [0.98, 11.04, 6.72], [3.79, 4.91, 14.27], [12.52, 3.23, 6.13], [4.36, 5.68, 7.15], [9.23, 11.25, 10.51], [10.78, 10.0, 11.79], [7.47, 13.51, 3.44], [5.9, 5.85, 13.8], [9.75, 8.92, 13.64], [4.28, 9.33, 8.18], [2.37, 6.41, 6.09], [5.82, 6.69, 11.62], [9.75, 12.08, 0.74], [13.4, 4.13, 13.68], [7.53, 9.75, 9.86], [7.72, 7.65, 8.73], [0.71, 12.93, 8.16], [4.25, 13.57, 1.62], [7.46, 9.34, 13.79], [10.1, 6.63, 13.67], [6.99, 14.25, 9.84], [7.63, 5.94, 10.33], [6.34, 9.01, 11.77], [6.0, 10.85, 8.46], [5.37, 4.33, 5.46], [3.56, 6.48, 10.84]], "Te": [[14.74, 8.48, 3.99], [2.66, 10.27, 1.4], [5.58, 5.32, 3.1], [0.05, 2.92, 7.27], [11.11, 13.36, 13.76], [7.47, 0.52, 0.12], [12.28, 1.33, 11.02], [9.46, 7.08, 6.99], [5.76, 1.42, 11.04], [2.32, 0.11, 2.62], [10.15, 12.22, 8.35], [3.04, 5.67, 1.85], [10.94, 3.45, 8.11], [0.2, 0.24, 14.12], [13.26, 14.03, 7.55], [11.89, 1.45, 4.59], [6.98, 14.19, 5.91], [11.42, 8.34, 10.02], [6.17, 8.24, 5.16], [0.86, 9.72, 9.78], [10.79, 4.05, 1.97], [1.03, 12.51, 10.61], [4.93, 12.96, 9.27], [2.37, 14.59, 7.38], [7.83, 3.63, 5.09], [1.28, 7.71, 13.98], [10.46, 8.67, 3.0], [7.14, 3.98, 8.81], [3.35, 4.53, 9.2], [12.08, 9.72, 6.64], [14.58, 3.68, 1.14], [4.07, 10.05, 12.11], [0.37, 4.16, 11.74], [5.93, 7.93, 0.53], [0.64, 7.14, 7.89], [13.2, 10.11, 0.58], [3.55, 2.35, 14.08], [0.56, 12.23, 4.48], [13.08, 5.57, 5.27], [3.93, 13.39, 13.84], [3.83, 2.37, 5.43], [8.24, 13.22, 11.75], [9.95, 13.52, 2.87]]}}, "density": {"method": "The volume that VASP's r²SCAN+rVV10 gave after the learned potential's quench.", "known_error": "It was about 4% under the measured density in 32 chalcogenide glasses and films.", "g_per_cm3": 4.63}, "thermal_conductivity": {"method": "Calculated by the harmonic theory of Allen and Feldman, in r²SCAN+rVV10 without spin, by our plane-wave PAW DFT code. That relaxed the cell's atoms again at its volume, to 0.003 eV/Å, and found its force constants by perturbation theory, at 300 eV and Γ. They were interpolated to 4×4×4 wavevectors. The long-ranged forces of the Born charges are left out in this cell, where the filled and empty levels at that k-point, which may be a defect's, lie within 0.5 eV, and the levels there are smeared by 0.05 eV. A mode's diffusivity sums its couplings to the others by the heat flux, and we gave that sum's delta function a Gaussian's standard deviation of 0.38 meV, which is four spacings of the lower half of the modes. The modes have Bose–Einstein statistics, and the structure is frozen at every temperature. Anharmonicity, the long free paths of sound waves, any electrons' heat and a film's interfaces are left out.", "known_error": "It usually reads low, and it failed its check on changes. For about 35 chalcogenide glasses and films at room temperature, it gave a median of about 0.75 of the measured value, and 0.6 to 1.15 for eight in ten. Most bulk selenides read about 0.7, as did Ge₂Sb₂Te₅, the best-measured film, while one laboratory's films and two Te-rich glasses mostly read high. It followed the changes among bulk Ge–Ga–Se glasses, but among like tellurides it did worse than assuming none. Other temperatures are unchecked, and many such glasses soften or crystallise below 600 K.", "at_300_k_w_per_m_k": 0.136, "along_x_y_and_z_at_300_k_w_per_m_k": [0.129, 0.14, 0.137], "by_temperature_w_per_m_k": {"100 K": 0.124, "150 K": 0.13, "200 K": 0.133, "250 K": 0.135, "300 K": 0.136, "400 K": 0.137, "500 K": 0.137, "600 K": 0.137}}, "run_times": ["r²SCAN+rVV10 relaxation, perturbation theory and Allen–Feldman sums in our DFT code (100 atoms): 785 s on 16 vCPUs (AMD EPYC)."]}